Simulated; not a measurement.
{"formula": "BaPdGe2", "space_group": "Cmcm", "property": "electric field gradients and quadrupole couplings", "method": {"name": "r²SCAN", "program": "our DFT code", "known_error": "In our tests on 74 crystals, 83 quadrupole couplings of various elements lay typically 10% from the measured ones, and within 25% four times in five, though small ones can be far off."}, "notes": ["The gradients are for atoms at rest. Vzz is the tensor's principal value of largest size. A coupling is the size of eQVzz/h, for the isotope's tabulated quadrupole moment Q (Stone, IAEA, INDC(NDS)-0833, 2021). A site's number counts its element's sites in the structure's order.", "The gradient at Pd is what is left of large parts that cancel. In our repeats of gradients over 0.3 × 10²¹ V/m² that passed our other checks, our DFT code's and VASP's sizes differed by over a quarter at 3 of 36 sites of Pd and 12 of 55 of Pt."], "caution": "Some of these results are doubtful; see the notes after them.", "structure": {"cell": {"a": 4.734, "b": 18.334, "c": 4.343}, "sites": [["Ba", "4c", 0, 0.1075, 0.25], ["Pd", "4c", 0, 0.3193, 0.25], ["Ge", "4c", 0, 0.4608, 0.25], ["Ge", "4c", 0, 0.7505, 0.25]], "relaxed_in": "r²SCAN", "starting_structure": "a calculated one from the Alexandria database"}, "values": {"sites": {"Ba": {"Vzz_1e21_V_per_m2": 2.8, "asymmetry": 0.18, "Vzz_axis": "along b", "isotope": "137Ba", "quadrupole_coupling_size_MHz": 16.0, "highest_NQR_line_MHz": 8.03}, "Pd": {"Vzz_1e21_V_per_m2": -3.31, "asymmetry": 0.83, "isotope": "105Pd", "quadrupole_coupling_size_MHz": 52.8, "highest_NQR_line_MHz": 14.4}, "Ge1": {"Vzz_1e21_V_per_m2": 6.35, "asymmetry": 0.51, "isotope": "73Ge", "quadrupole_coupling_size_MHz": 30.1, "highest_NQR_line_MHz": 4.91}, "Ge2": {"Vzz_1e21_V_per_m2": -9.86, "asymmetry": 0.77, "isotope": "73Ge", "quadrupole_coupling_size_MHz": 46.7, "highest_NQR_line_MHz": 7.4}}}, "ground_state": {"method": "r²SCAN", "program": "our DFT code", "energy_above_hull_meV_per_atom": 39, "magnetic_order": "none"}, "notes_on_the_results": {"notes": ["At Pd, Ge1 and Ge2, a coarser mesh of k-points may change the gradient by up to a quarter, or by 0.04 × 10²¹ V/m² where it is small.", "Where the asymmetry is near 1, Vzz's sign and axis say little.", "The remaining notes are on the crystal's structure and ground state.", "Another structure of this formula, one from Alexandria in space group Pmmn, lies 20 meV per atom below the crystal."]}, "run_times": {"this_property": ["Our DFT code, r²SCAN single point with electric field gradients, 2 runs (8 atoms): 10 s (1,024 k-points) and 13 s (2,160 k-points) on 16 vCPUs (AMD EPYC)."]}}